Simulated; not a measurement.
{"formula": "VCrRuGa", "space_group": "F-43m", "property": "magnetic ground state among collinear orders", "method": {"name": "r²SCAN", "program": "dft", "known_error": "On metals of V to Ni other than oxides and halides in our tests, it told rightly whether a magnet has a net moment or is an antiferromagnet in 82 of 96, made strong magnets' net moments 14% too large on average, and gave moments to 13 of 22 that have no magnetic order. Its competing phases and elements may have used any of our builds. Put on one zero, their energies agreed within 0.13 meV per atom in nine of ten, but about one magnetic run in fifty ended in another state."}, "notes": ["The moments are spins alone, and a site's is that within a sphere whose radius is about 0.4 of its atom's shortest bond.", "Moments that are too large can reverse the polarisation's sign, as they do in iron.", "r²SCAN puts the magnetic metals Cr, Fe and Co too low in energy beside many of their compounds, so one that has been made can seem unstable, most of all where that element is among its competing phases.", "In our tests r²SCAN made most magnetic metals' net moments too large, a few by over half. A weak moment can be several times too large, and even a large one may not be real."], "caution": "Some of these results are doubtful; see the notes after them.", "values": {"magnetic_order": "ferrimagnetic", "kind_of_order_is_decided_in_this_method": true, "net_moment_μB_per_formula_unit": 1.98, "magnetisation_T": 0.43, "site_moments_μB": {"V": -1.09, "Cr": 2.66, "Ru": 0.31}, "spin_polarisation_at_fermi_level_percent": -94, "list_of_orders": [{"order": "the ground state's order (spins opposed in all of the Cr–V pairs at 2.59 Å, none of the V–V pairs at 4.24 Å and none of the Cr–Cr pairs at 4.24 Å)", "energy_meV_per_magnetic_atom": 0}, {"order": "spins opposed in 3/4 of the Cr–V pairs at 2.59 Å, none of the V–V pairs at 4.24 Å and half of the Cr–Cr pairs at 4.24 Å (0.7 μB on V)", "energy_meV_per_magnetic_atom": 94}, {"order": "spins opposed in 3/4 of the Cr–V pairs at 2.59 Å, half of the V–V pairs at 4.24 Å and half of the Cr–Cr pairs at 4.24 Å (0.5 μB on V)", "energy_meV_per_magnetic_atom": 114}]}, "structure": {"cell": {"a": 5.991}, "sites": [["V", "4a", 0, 0, 0], ["Cr", "4c", 0.25, 0.25, 0.25], ["Ru", "4d", 0.75, 0.75, 0.75], ["Ga", "4b", 0.5, 0.5, 0.5]], "relaxed_in": "r²SCAN", "starting_structure": "a calculated one from the Open Quantum Materials Database"}, "ground_state": {"method": "r²SCAN", "program": "dft", "energy_above_hull_meV_per_atom": 13}, "notes_on_the_results": {"notes": ["By their coarse meshes of k-points, the list's energies can be several meV off.", "The polarisation is averaged over about 0.1 eV, and is negative since it favours the minority spin.", "Spins are opposed in all of the Cr–V pairs at 2.59 Å.", "This is the lowest state found from nine collinear starts. The list's distances and energies, per V or Cr atom, are from rougher runs with fewer k-points, on the structure relaxed from parallel spins. Some spins of a parallel start turned over by themselves, so there is no relaxed parallel state to compare with. The list leaves out further states, from +140 up.", "It isn't a half-metal: the majority spin has a gap of 0.15 eV, but the Fermi level lies 0.25 eV below it."]}}